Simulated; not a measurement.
{"formula": "SrCa2Ag2Sn2", "space_group": "R-3m", "property": "plasma frequency and Fermi velocity", "method": {"name": "r²SCAN", "program": "The DFT code and BoltzTraP2 26.3.1", "known_error": "In our tests on 28 metals, its plasma frequencies missed the measured ones by 13% in the median and were mostly too high, most of all in the magnets Fe and FeSn, at 1.7 and 2.6 times the measured."}, "notes": ["BoltzTraP2 interpolated the bands from 826 irreducible k-points. The sums over the Fermi surface are at 300 K, without spin–orbit coupling. The plasma frequency is Drude's, unscreened. All electrons are taken to have one mean free path λ, which isn't calculated. Correlations that make electrons heavier are left out."], "caution": "Some of these results are doubtful; see the notes after them.", "structure": {"cell": {"a": 4.923, "c": 28.589}, "sites": [["Sr", "3a", 0, 0, 0], ["Ca", "6c", 0, 0, 0.1284], ["Ag", "6c", 0, 0, 0.4092], ["Sn", "6c", 0, 0, 0.2521]], "relaxed_in": "r²SCAN", "starting_structure": "a calculated one from the Alexandria database"}, "values": {"plasma_frequency_eV": 1.15, "rms_fermi_velocity_1e5_m_per_s": 3.33, "resistivity_times_mean_free_path_1e-16_ohm_m2": 132, "lowest_plasma_frequency_eV": 1.04, "highest_plasma_frequency_eV": 1.21, "resistivity_times_mean_free_path_along_best_axis_1e-16_ohm_m2": 124, "resistivity_times_mean_free_path_along_worst_axis_1e-16_ohm_m2": 153}, "ground_state": {"method": "r²SCAN", "program": "dft", "energy_above_hull_meV_per_atom": 30, "magnetic_order": "none"}, "notes_on_the_results": {"notes": ["The plasma frequency is 1.21 eV in the ab plane and 1.04 along c, with a root mean square of 1.15. On their own k-mesh, these sums have 0.13 states per eV and atom at the Fermi level.", "The resistivity times λ is 124 × 10⁻¹⁶ Ω m² in the ab plane and 153 along c, with a harmonic mean of 132.", "In this method it has few carriers, whose number rests on a slight overlap of the bands, so these figures are only rough."]}, "run_times": {"this_property": ["r²SCAN single point with band energies, 2 runs (7 atoms, 256 k-points): 19 s (bands at 50 k-points) and 29 s (bands at 132 k-points) on 4 vCPUs (AMD EPYC).", "r²SCAN single point with band energies, 5 runs (7 atoms, 256 k-points): from 9 s (bands at 319 k-points) to 27 s (bands at 826 k-points) on 16 vCPUs (AMD EPYC), summing to 74 s.", "BoltzTraP2, band interpolation and Boltzmann transport, 4 runs (7 atoms, 5 bands): from 2 s (50 irreducible k-points) to 9 s (826 irreducible k-points) on 4 vCPUs (Intel Xeon), summing to 17 s.", "Together these used 24 vCPU-minutes."]}}